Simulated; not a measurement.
{"title": "Diffusion of Ti through Ta₂AlC, by Al vacancies", "series": ["Guests in Ta₂AlC, on the Al site", "Ti in conducting carbides, on a metal's site"], "method": "Plane-wave PAW DFT in our DFT code, in a neutral periodic cell of the ideal crystal, of fixed size, at 0 K, with no zero-point energy or spin–orbit coupling. The learned potential PET-OMat-S 1.0 proposed starting structures, and gives none of the values. r²SCAN relaxed them with quicker settings: a 2×2×2 k-mesh, a smearing of 0.2 eV, coarser grids, larger cores for a host's late metals, and plane waves that fade out around 390 eV. r²SCAN's energies are single points at those structures, on a 6×6×5 mesh (interpolated from a coarser one) with that cutoff at 390 eV and a search for lower electronic and magnetic states, and are extrapolated from a smearing of 0.1 eV to none. PBEsol, RPBE and optB86b-vdW gave single points on the coarse mesh, with spin only where r²SCAN has moments and with those structures stretched to each one's own lattice, and take r²SCAN's correction for the mesh. Tantalum has 13 valence electrons. ", "search": "The potential found 23 forms and tried 53 paths between them. r²SCAN then made 18 relaxations, screened the saddles that could matter by single points, and made 8 climbing-image elastic bands, from bent starts. No saddle's vibrations were calculated. The search allows one vacancy, within 6.1 Å of the guest, and at most one host atom on a wrong site, so it leaves out clusters of vacancies. This is diffusion through the perfect lattice, while in a real film grain boundaries are often much faster.", "definitions": "The migration barrier is the highest saddle of the lowest path found on which the guest can travel without end, over the defect's lowest form. The pair has to travel as a whole, so the vacancy must also get round the guest, or leave it and come back. A binding energy is positive where the two attract. The activation energies are the highest saddle over the lone guest on its site, with and without the cost of making the vacancy, and hold at low temperature while few guests are paired. But where a vacancy costs less than the binding energy, most guests on these sites are paired in equilibrium, so the one with equilibrium vacancies counts from the pair, and equals the migration barrier. Clusters aren't allowed for. A guest that prefers another sort of site has to pay that difference too. A removed host atom joins its own pure element (body-centred cubic Ta; face-centred cubic Al; diamond), so energies for different sites aren't for one equilibrium. A relaxation volume is by how much the defect would swell the crystal at a fixed shape (which the bulk modulus also assumes), and directions are on the conventional cell's three axes.", "known_errors": "Against measurements, the main method's activation energies with equilibrium vacancies, taken at a pure element's chemical potential or midway between the two and not at these records' narrower limits, were 51% off on average (2.25 eV, and at worst 101% too high, for Mo in MoSi₂) for 10 cases in TiC, ZrC, NbC, NiAl, MoSi₂, TiSi₂, CoSi₂ and TiN, and 9 were too high. That misses our mark for the values. The other functionals erred alike. The cell's size and the search's limits explain a part. The rest, which wasn't tested, is probably that real samples are off stoichiometry, and diffuse by clusters of defects or along boundaries. So diffusion in a real film may be many decades faster. The barrier wasn't checked apart from the other terms. In tests, a final mesh 1.6 times as dense moved 9 barriers by 0.01 eV on average (0.4% of their size, and 0.03 eV at most), and 21 vacancies' formation energies by 0.03 eV on average (1.4% of their size, and 0.13 eV at most). Cells of twice the size moved 14 barriers by 0.09 eV on average (3.0% of their size, and 0.39 eV at most), and 12 vacancies' formation energies by 0.07 eV on average (2.3% of their size, and 0.29 eV at most). VASP in our DFT code's place moved 7 barriers by 0.01 eV on average (0.3% of their size, and 0.02 eV at most), and 4 vacancies' formation energies by 0.01 eV on average (0.3% of their size, and 0.02 eV at most). The search can miss a lower path or form. Of 53 routes that a test searched again, twice as hard and with other potentials, 4 ended with a saddle or a resting form over 0.1 eV lower, and 2 with one that much higher, by up to 23% of the barrier. Binding energies are less sure in proportion. The denser mesh moved 7 of them by 0.03 eV on average (9% of their size, and 0.06 eV at most), and the larger cells moved 10 by 0.04 eV (10%, and 0.14 eV at most).", "doubts": ["Some of these results are doubtful; see the notes after them."], "host": {"name": "Ta₂AlC", "structure": "layered MAX phase", "space_group": "P6_3/mmc (194)", "r²SCAN lattice constants, Å": [3.076, 3.076, 13.93], "r²SCAN bulk modulus, GPa": 205, "supercell": "128 sites, at least 12.3 Å from their images", "formation energy, eV per atom": {"r²SCAN": -0.62, "PBEsol": -0.58, "RPBE": -0.56, "optB86b-vdW": -0.57}}, "values": {"migration barrier, eV": {"r²SCAN": 1.42, "PBEsol": 1.29, "RPBE": 1.29, "optB86b-vdW": 1.33}, "vacancy's formation energy, eV": {"against pure Al": {"r²SCAN": 2.94, "PBEsol": 3.01, "RPBE": 2.71, "optB86b-vdW": 2.92}}, "activation energy with equilibrium vacancies, eV": {"against pure Al": {"r²SCAN": 4.16, "PBEsol": 4.18, "RPBE": 3.86, "optB86b-vdW": 4.08}}, "binding energy of the lowest pair, eV": {"r²SCAN": 0.2, "PBEsol": 0.13, "RPBE": 0.14, "optB86b-vdW": 0.16}, "activation energy at a fixed concentration of vacancies, eV": {"r²SCAN": 1.22, "PBEsol": 1.17, "RPBE": 1.15, "optB86b-vdW": 1.17}, "r²SCAN binding energy of a pair 5.33 Å apart, partly with the quicker settings, eV": -0.08, "the path's highest hop that moves the guest": {"in which": "the guest moves 3.21 Å", "its top over the lowest pair, eV": {"r²SCAN": 1.42, "PBEsol": 1.29, "RPBE": 1.29, "optB86b-vdW": 1.33}}, "directions": "That barrier is for travel within the (0 0 1) plane or any equivalent. No way in all three dimensions was established. A vacancy that goes further than 6.1 Å from the guest wasn't tried, and might open more directions at that barrier.", "agreement": "r²SCAN, PBEsol, RPBE and optB86b-vdW put the migration barrier from 1.29 to 1.42 eV, a spread of 9% of r²SCAN's value."}, "rates": {"about": "Each is log₁₀ of a rate in s⁻¹, as ν exp(−E/kT) with that functional's energy. ν is 3.3 THz, the frequency in a sine-shaped well of the limiting hop's r²SCAN height, length and mass. That leaves out the entropy and the number of equivalent hops, which can add two or more decades, and an error of 0.1 eV is 0.75 decades at 400 °C.", "one pair's passages over the highest saddle": {"100 °C": {"r²SCAN": -6.7, "PBEsol": -5.0, "RPBE": -4.9, "optB86b-vdW": -5.4}, "400 °C": {"r²SCAN": 1.9, "PBEsol": 2.8, "RPBE": 2.9, "optB86b-vdW": 2.6}, "800 °C": {"r²SCAN": 5.8, "PBEsol": 6.4, "RPBE": 6.5, "optB86b-vdW": 6.3}}}, "the lowest form, in r²SCAN": {"form": "The guest is on a site of Ta, 0.05 Å from its centre. Empty or shared site: Al (2.9 Å from the guest). An atom of Ta (4.3 Å from the guest) stands on a site of Al.", "guest's nearest atoms' distances, Å": {"C": [2.12, 2.13, 2.13]}, "guest's moment, μB": 0.0, "relaxation volume, Å³": 2.3, "atoms around the guest (x y z from it, Å)": "C -1.53 0.88 1.18; C 1.51 0.89 1.22; C -0.01 -1.77 1.19; Al -1.44 -0.84 -2.27; Al 0.08 1.68 -2.26; Ta 1.51 -0.88 2.47; Ta -1.55 -0.88 2.45; Ta -0.02 1.78 2.47; Ta 3.05 0.01 -0.02; Ta 1.52 2.65 -0.02; Ta -1.54 2.66 -0.06; Ta 1.53 -2.67 -0.03; Ta -1.54 -2.66 -0.05; Ta -3.09 0.00 -0.06"}, "the highest saddle, in r²SCAN": {"on a hop in which": "the guest moves 3.21 Å", "guest's nearest atoms' distances, Å": {"Al": [2.61, 2.82], "Ta": [2.63, 2.63, 3.06, 3.06, 3.07, 3.07]}, "guest's moment, μB": 0.56, "relaxation volume, Å³": 3.3, "atoms around the guest (x y z from it, Å)": "Al -2.27 1.30 0.00; Ta 1.06 -0.62 2.33; Ta 1.06 -0.62 -2.33; Al 2.44 -1.41 0.00; Ta -0.54 2.03 2.22; Ta -0.54 2.03 -2.22; Ta -2.03 -0.56 2.23; Ta -2.03 -0.56 -2.23"}, "path": {"about": "Energies here are r²SCAN's with the quicker settings, over form A, which is the lowest with the final ones. These hops can be repeated without end, and each round advances the guest by 2.66 Å along [2 1 0] on average.", "forms": {"A": {"energy, eV": 0.0, "form": "The guest is on a site of Ta, 0.05 Å from its centre. Empty or shared site: Al (2.9 Å from the guest). An atom of Ta (4.3 Å from the guest) stands on a site of Al."}, "B": {"energy, eV": 0.28, "form": "The guest is on a site of Al, 0.02 Å from its centre. Empty site: Al (5.3 Å from the guest)."}, "C": {"energy, eV": 0.33, "form": "The guest is on a site of Al, 0.08 Å from its centre. Empty site: Al (3.1 Å from the guest)."}}, "hops": [{"from": "B", "to": "C", "in which": "an atom of Al moves 2.91 Å", "top, eV": 1.03}, {"from": "C", "to": "C", "in which": "the guest moves 3.21 Å", "top, eV": 1.44}, {"from": "C", "to": "C", "in which": "an atom of Al moves 2.86 Å", "top, eV": 0.9}, {"from": "C", "to": "B", "in which": "an atom of Al moves 2.91 Å", "top, eV": 1.03}]}, "notes_on_the_results": {"doubts": ["The host's atoms are arranged otherwise in the lowest pair than round the lone vacancy. The other methods take r²SCAN's choice for each, which may itself make their binding energies differ."]}, "run_times": ["r²SCAN relaxation of the perfect supercell, in our DFT code (128 atoms): 80 s on 16 vCPUs (AMD EPYC).", "r²SCAN single points at the full cutoff, on the fine mesh with a search for lower electronic states, and on the coarse mesh, in our DFT code, 2 runs (127 to 128 atoms): 468 to 488 s each on 32 vCPUs (AMD EPYC).", "single points in PBEsol, RPBE, optB86b-vdW, in our DFT code, 2 runs (127 to 128 atoms): 179 to 204 s each on 8 vCPUs (AMD EPYC, Intel Xeon).", "relaxations of a reference crystal or molecule in each functional, in our DFT code, 10 runs (1 to 8 atoms): 4 to 43 s each on 8 vCPUs (AMD EPYC, Intel Xeon).", "a search for forms and paths with the learned potential PET-OMat-S 1.0, which only proposes structures (127 atoms): 926 s on 8 vCPUs (AMD EPYC).", "a stretch of the search for the lowest path, which is many r²SCAN relaxations and elastic bands, in our DFT code (127 atoms): 562 s on one H100.", "r²SCAN single points at the full cutoff, on the fine mesh with a search for lower electronic states, and on the coarse mesh, in our DFT code, 4 runs (127 to 128 atoms): 26 to 42 s each on one H100.", "single points in PBEsol, RPBE, optB86b-vdW, in our DFT code, 2 runs (127 to 128 atoms): 29 to 51 s each on one H100.", "single points in HSE06, in our DFT code (127 atoms): 72 s on one H100.", "a search for single sites' forms with the learned potential PET-OMat-S 1.0, which only proposes structures, 2 runs (127 to 128 atoms): 113 to 206 s each on 4 vCPUs (AMD EPYC).", "r²SCAN relaxations of one site, in our DFT code, 2 runs (127 to 128 atoms): 257 to 443 s each on 8 vCPUs (AMD EPYC)."]}